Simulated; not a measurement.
{"formula": "Au3Ga2Te4", "space_group": "C2/c", "property": "Mössbauer parameters", "of": {"nucleus": "197Au"}, "method": {"name": "r²SCAN+rVV10", "program": "dft", "known_error": "Those of linear gold(I) were 11 to 38% too small, and those of square-planar gold(III) up to 1.9 mm/s off, most of all where the measured one is near zero."}, "notes": ["Spin–orbit coupling is left out, which can move the gradients at and beside Au and Te. In our tests it moved some heavy elements' by next to nothing, and Bi's in Bi₂Se₃ by over half.", "Where the asymmetry is near 1, the signs and Vzz's axis say little.", "The line was fitted to shifts from −1.47 to +2.45 mm/s, so one outside that range may be further off."], "values": {"sites": {"Au1": {"isomer_shift_mm_per_s": null, "quadrupole_splitting_mm_per_s": 2.1, "Vzz_1e21_V_per_m2": 19.2, "asymmetry": 0.43, "Vzz_axis": "at 74° to its shortest bond (to Ga)"}, "Au2": {"isomer_shift_mm_per_s": null, "quadrupole_splitting_mm_per_s": 3.25, "Vzz_1e21_V_per_m2": 27.4, "asymmetry": 0.87, "Vzz_axis": "at 79° to its shortest bond (to Te)"}}}, "structure": {"cell": {"a": 10.911, "b": 13.386, "c": 7.186, "beta": 95.99}, "sites": [["Au", "4e", 0, 0.0716, 0.25], ["Au", "8f", 0.2152, 0.1815, 0.2638], ["Ga", "8f", 0.1607, 0.0519, 0.7052], ["Te", "8f", 0.084, 0.2232, 0.5448], ["Te", "8f", 0.1883, 0.435, 0.981]], "relaxed_in": "r²SCAN+rVV10", "starting_structure": "a calculated one from the Alexandria database"}, "ground_state": {"method": "r²SCAN+rVV10", "program": "dft", "energy_above_hull_meV_per_atom": 106, "magnetic_order": "none"}, "notes_on_the_results": {"notes": ["The parameters are for atoms at rest. Velocities are for the γ ray of 77.3 keV. The splitting has the sign of eQVzz, for the ground level's tabulated quadrupole moment Q of +547 mb (Stone, IAEA, INDC(NDS)-0833, 2021). A site's number counts its element's sites in the structure's order.", "At Au1 the isomer shift comes out as +3.93 mm/s.", "At Au2 the isomer shift comes out as +1.84 mm/s.", "By Löwdin's projections in the DFT code, Au1's d orbitals hold 9.64 electrons, and dxy + dx²−y² − (dxz + dyz)/2 − dz² is −0.12, with z along the axis of Vzz; Au2's d orbitals hold 9.68 electrons, and dxy + dx²−y² − (dxz + dyz)/2 − dz² is −0.18, with z along the axis of Vzz. These counts move charge from anions to cations, so they compare only between sites with like neighbours, and to about 0.03 electron. A positive imbalance makes Vzz more positive, but uneven p orbitals, which aren't counted, often outweigh it.", "The isomer shift is against a source in Pt, from the density at the nucleus by a straight line that is fitted to the measured shifts of 12 sites. It misses those by nearly a fifth of their range, so the shift isn't given as a value."]}, "run_times": {"this_property": ["r²SCAN+rVV10 single point with electric field gradients (18 atoms, 384 k-points): 55 s on 16 vCPUs (Intel Xeon).", "r²SCAN+rVV10 single point with electric field gradients on a coarser k-mesh as a check (18 atoms, 192 k-points): 34 s on 16 vCPUs (Intel Xeon).", "r²SCAN+rVV10 single point (18 atoms, 192 k-points): 57 s on 16 vCPUs (AMD EPYC).", "Together these used 39 vCPU-minutes."]}}